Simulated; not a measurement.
{"formula": "BaMgH4", "space_group": "Cmcm", "property": "Seebeck coefficient against doping and temperature", "of": {"carriers": "electrons"}, "method": {"name": "Boltzmann equation at a constant relaxation time, on HSE06's bands with spin–orbit coupling, as our own script fitted them to its levels and r²SCAN's", "program": "The DFT code and BoltzTraP2 26.3.1", "known_error": "In our only tests with gaps over 1 eV in r²SCAN, on three oxides and TiCoSb, whose gaps reach 2.2 eV, it fell short of all 14 measured coefficients, typically by a third."}, "notes": ["BoltzTraP2 interpolated the bands from 259 k-points that symmetry leaves distinct, and misses further points near the edges by about 1 meV.", "Each mass is that of one parabolic band with as many electrons and the same conductivity or Seebeck coefficient.", "The values without an axis are for grains of all orientations side by side.", "While one sign of carrier conducts, the coefficient depends on how the relaxation time changes with energy, and not on its length. The second set of values has scattering in proportion to the density of states, which in doped crystals missed measurements by more, nearly always falling short, and sometimes had the wrong sign.", "Doping only moves the Fermi level in the static crystal's bands, which is crude at 10²¹ per cm³. Phonon drag and polarons are left out, and whether the crystal can be so doped or so heated isn't calculated.", "The remaining notes are on the crystal's structure and ground state.", "The gap in r²SCAN is typically 20 to 30% too narrow, by our tests."], "caution": "Some of these results are doubtful; see the notes after them.", "structure": {"cell": {"a": 4.17, "b": 13.681, "c": 5.68}, "sites": [["Ba", "4c", 0, 0.3629, 0.25], ["Mg", "4c", 0, 0.0961, 0.25], ["H", "4a", 0, 0, 0], ["H", "4c", 0, 0.5836, 0.25], ["H", "8f", 0, 0.1891, 0.0083]], "relaxed_in": "r²SCAN", "starting_structure": "a calculated one from the Materials Project"}, "values": {"net_doping_per_cm3": [1e+18, 1e+19, 1e+20, 1e+21], "seebeck_coefficient_microvolt_per_K": {"300 K": [-516, -321, -145, -58], "600 K": [-626, -429, -241, -102], "900 K": [-696, -499, -306, -142]}, "seebeck_coefficient_with_scattering_by_density_of_states_microvolt_per_K": {"300 K": [-460, -265, -96, -12], "600 K": [-549, -352, -163, -33], "900 K": [-608, -410, -218, -66]}, "seebeck_coefficient_by_axis_microvolt_per_K": {"a": {"300 K": [-513, -317, -139, -28], "600 K": [-605, -408, -217, -74], "900 K": [-670, -472, -279, -127]}, "b": {"300 K": [-521, -325, -149, -64], "600 K": [-635, -438, -250, -106], "900 K": [-703, -506, -312, -143]}, "c": {"300 K": [-515, -319, -144, -68], "600 K": [-634, -437, -250, -115], "900 K": [-708, -510, -318, -151]}}, "conductivity_over_relaxation_time_1e18_per_ohm_m_s": {"300 K": [0.038, 0.37, 3.6, 29], "600 K": [0.034, 0.34, 3.3, 27], "900 K": [0.03, 0.3, 2.9, 25]}, "conductivity_over_relaxation_time_by_axis_1e18_per_ohm_m_s": {"a": {"300 K": [0.036, 0.35, 3.4, 19], "600 K": [0.03, 0.3, 2.8, 17], "900 K": [0.023, 0.23, 2.2, 16]}, "b": {"300 K": [0.043, 0.43, 4.3, 39], "600 K": [0.041, 0.41, 4.1, 36], "900 K": [0.038, 0.38, 3.7, 33]}, "c": {"300 K": [0.034, 0.34, 3.3, 30], "600 K": [0.032, 0.32, 3.1, 28], "900 K": [0.029, 0.29, 2.9, 26]}}, "fermi_level_above_the_conduction_band_bottom_eV": {"300 K": [-0.09, -0.03, 0.06, 0.23], "600 K": [-0.24, -0.12, 0.01, 0.21], "900 K": [-0.42, -0.24, -0.06, 0.18]}, "conductivity_mass_in_electron_masses": {"300 K": [0.75, 0.75, 0.77, 0.96], "600 K": [0.82, 0.83, 0.85, 1.0], "900 K": [0.94, 0.94, 0.96, 1.1]}, "seebeck_mass_in_electron_masses": {"300 K": [1.2, 1.2, 1.2, 2.0], "600 K": [1.4, 1.4, 1.5, 1.9], "900 K": [1.6, 1.6, 1.6, 1.9]}, "highest_power_factor_over_relaxation_time_1e10_W_per_m_K2_s": {"300 K": 10, "600 K": 29, "900 K": 51}, "doping_at_that_power_factor_per_cm3": {"300 K": 8e+20, "600 K": 8e+20, "900 K": 1e+21}, "seebeck_coefficient_at_that_power_factor_microvolt_per_K": {"300 K": -64, "600 K": -116, "900 K": -142}, "with_a_coefficient_of_at_least_100_microvolt_per_K": {"highest_power_factor_over_relaxation_time_1e10_W_per_m_K2_s": {"300 K": 8.0}, "doping_at_that_power_factor_per_cm3": {"300 K": 2e+20}, "seebeck_coefficient_at_that_power_factor_microvolt_per_K": {"300 K": -100}}, "gap_of_these_bands_eV": 3.27}, "ground_state": {"method": "r²SCAN", "program": "dft", "energy_above_hull_meV_per_atom": 5, "magnetic_order": "none"}, "notes_on_the_results": {"notes": ["The bands are r²SCAN's, corrected by a fit to HSE06's own levels at 60 k-points. Near the edges the fit misses a point that is left out of it by about 2 meV, on average.", "The bands have a gap of 3.27 eV, against a gap of 2.82 eV in r²SCAN with spin–orbit coupling.", "Within 0.3 eV of their bottom, the conduction bands have minima at a point near k = (0.25, 1, 0) (2 valleys) and at the zone-boundary point k = (0.5, 0.5, 0) (2 valleys, 0.18 eV higher). Here k is in the reciprocal axes of the conventional cell. Valleys with a barrier of under 15 meV between them count as one.", "The highest power factor is sought among the dopings of 10¹⁷ to 10²¹ per cm³ that give the coefficient the carriers' own sign, and leave the Fermi level within 0.5 eV of the gap. At 900 K it is still rising at one of those limits. At 300 K its coefficient is under 100 μV/K in size, so the carriers' own conduction of heat would leave a poor thermoelectric."]}, "run_times": {"this_property": ["r²SCAN+SOC single point with band energies, 6 runs (12 atoms, 72 k-points): from 6 s (bands at 12 k-points) to 19 s (bands at 151 k-points) on 16 vCPUs (AMD EPYC), summing to 59 s.", "Gaussian-process model of a hybrid's correction to the bands, 3 runs: 1 s each on 4 vCPUs (AMD EPYC), summing to 3 s.", "HSE06+SOC single point with band energies, 2 runs (12 atoms, 36 k-points, light settings): 36 s (bands at 20 k-points) and 54 s (bands at 28 k-points) on 16 vCPUs (AMD EPYC).", "BoltzTraP2, band interpolation and Boltzmann transport (12 atoms, 6 bands, 259 irreducible k-points): 6 s on 4 vCPUs (AMD EPYC).", "BoltzTraP2, band interpolation and search for valleys (12 atoms, 6 bands, 259 irreducible k-points): 4 s on 4 vCPUs (AMD EPYC).", "Together these used 41 vCPU-minutes."]}}